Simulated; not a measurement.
{"property": "core-level binding energies and their shifts (XPS)", "surface": "Ir(111), with a quarter layer of O in fcc hollows (2×2)", "species": "NH (imidogen), adsorbed whole. Its N is bonded to 3 Ir of the surface, in a hollow with no atom of the next layer beneath it.", "structure_from": "r²SCAN+rVV10 in our DFT code relaxed it, after a search with a learned potential. It's the lowest structure found in which the adsorbate stays whole, and its reactions, which may lead lower, weren't searched for. In that functional it lies at -4.28 eV from the clean slab and the free adsorbate.", "series": ["Core levels after adsorption of NHx on Ir(111), with a quarter layer of O in fcc hollows (2×2), changing the number of H"], "slab": "The slab was cut from the bulk crystal, with 4 atomic layers. The lowest 2 are held at the bulk's places. Here its cell has 64 Ir, 4 O, N and H in all, on 1.02 nm², which makes 0.98 of the added species per nm².", "definition": "A binding energy is the energy that takes one electron out of that atom's core shell, with the other electrons relaxed and the nuclei held, as in the main line of an X-ray photoelectron spectrum (XPS). It counts from the Fermi level. For a shift from a gas, the clean face's work function is added. A shift is this line less the other, so that a positive one is a higher binding energy. Its initial-state part is the change in the depth of the shell's Kohn–Sham level without a hole, and its final-state part is the rest, which is negative where the hole is better screened. Satellites, multiplets and vibrations are left out.", "method": "Plane-wave PAW DFT in VASP 6.6.1, in r²SCAN, RPBE and PBEsol, all on that one structure, with a cutoff of 450 eV, real-space projectors, Gaussian smearing of 0.15 eV, a shifted 3×3 mesh, and the Coulomb kernel cut off across the vacuum. The PAW files are Ir, O, N_GW and H. Each energy is the difference of two self-consistent total energies, with and without the hole (ΔSCF). The hole is spherical and has no spin, and the rest of the core is frozen. The runs have no spin. The electron goes to the Fermi level. Our own classical correction, for a charge and its mirror image with the calculated dipole, takes out the repulsion of the hole's periodic images. Charges are Bader's, from critic2, and count the hole's own. They're only a rough guide to a shift, since a hole makes its atom's basin swell, and the border between two atoms of one element moves easily. So a species' gain of Bader electrons overstates what the hole draws from the slab, most of all where its atom is bonded to the surface. A bond here is a distance within about 0.4 Å of the sum of two covalent radii.", "scale": "The calculation gives only differences, so each functional is made to match one measured line of each element, which no shift depends on: N 1s at 405.52 eV in NH3 gas (as given by Jana and Herbert, 2023); Ir 4f7/2 at 60.8 eV from the Fermi level in iridium (as given by the X-Ray Data Booklet).", "known_errors": "Our lab check was on faces of metals, clean and with atoms or small molecules. r²SCAN missed 19 measured shifts of the substrate's own top atoms by 0.07 eV on average, or 20% of their mean size (RPBE by 0.06 eV and PBEsol by 0.06 eV), and by 0.1 at most, and had the right sign in 15 of the 15 of 0.2 eV or more. It missed 34 binding energies by 0.20 eV on average, or 0.05% (RPBE by 0.26 eV and PBEsol by 0.27 eV), and by 0.7 at most. In a change of those from one species or surface to another it missed by 0.29 eV, or 23% of the changes' mean size. That met our own marks. On the molecules by which we chose the PAW files, r²SCAN's shifts differed on average from those of all-electron PySCF, whose whole core relaxes, by 0.04 eV for N (1%; 8 molecules; 0.02 eV in the final-state part alone). No all-electron calculation has tested the frozen core of Ir. In tests on Al, Cu or Ru, a line moved by 0.02 eV on average and 0.07 at most with the holes twice as far apart, at the same coverage (6 holes, in PBEsol); by 0.01 eV on average and 0.02 at most with a finer k-mesh (6 holes, in PBEsol); by 0.04 eV on average and 0.14 at most with a cutoff of 600 eV and exact projectors (6 holes, in r²SCAN). At the top of a tall species the holes' distance moved one by 0.11 eV. No thicker slab of a metal was tested. No shift of a surface species from a free molecule was checked against measurements, and such a one also has the error of the face's vacuum level. The lines are for this coverage, and include the field of the species in the other cells. In three PBEsol tests outside metals, a quarter of the coverage moved a line by 0.14 to 0.37 eV, or 14 to 27% of the species' change to the vacuum level. A line also depends on its structure: bonds 0.02 Å shorter moved one molecule's Hf 4f by 0.22 eV.", "substrate": {"about": "Its own lines are of a hole in a supercell of 64 atoms of the bulk crystal, at the slab's calculated lattice. The scales' crystals have lattices of their own, so even a pure metal's line can differ a little from the one that sets its scale.", "binding_energy_eV": {"Ir 4f7/2": {"r²SCAN": 60.81, "RPBE": 60.81, "PBEsol": 60.81}}, "clean_face's_work_function_eV": {"r²SCAN": 5.71, "RPBE": 5.47, "PBEsol": 5.73}, "work_function_with_the_species_in_r²SCAN_eV": 5.36}, "lines": [{"line": "N 1s", "atom": "N1", "which_is": "N in NH, bonded to H, and to 3 Ir of the surface", "atoms_like_it_with_itself": 1, "bond_lengths_ang": {"H": [1.02], "surface Ir": [1.99, 2.01, 2.01]}, "height_over_the_clean_face's_outermost_heavy_atom_ang": 0.1, "binding_energy_eV": {"r²SCAN": 398.02, "RPBE": 398.14, "PBEsol": 398.3}, "shifts": [{"from": "free NH3's N bonded to 3 H", "eV": {"r²SCAN": -1.79, "RPBE": -1.91, "PBEsol": -1.48}, "initial-state_part_in_r²SCAN_eV": 3.72, "final-state_part_in_r²SCAN_eV": -5.51}], "in_r²SCAN": {"bader_charge_without_and_with_the_hole_e": [-0.97, -1.08], "species'_gain_of_bader_electrons_with_the_hole": 0.93, "correction_for_the_hole's_images_already_included_eV": 0.0}}, {"line": "Ir 4f7/2", "atom": "Ir2", "which_is": "surface Ir bonded to O and 9 Ir, and to N of the species", "atoms_like_it_with_itself": 2, "bond_lengths_ang": {"O": [2.06], "Ir": "2.66 to 2.87", "species N": [2.01]}, "height_over_the_clean_face's_outermost_heavy_atom_ang": -1.1, "binding_energy_eV": {"r²SCAN": 61.03, "RPBE": 61.03, "PBEsol": 61.03}, "shifts": [{"from": "the substrate's own line", "eV": {"r²SCAN": 0.22, "RPBE": 0.22, "PBEsol": 0.22}, "initial-state_part_in_r²SCAN_eV": 0.13, "final-state_part_in_r²SCAN_eV": 0.09}], "in_r²SCAN": {"bader_charge_without_and_with_the_hole_e": [0.41, 0.24], "correction_for_the_hole's_images_already_included_eV": 0.0}}, {"line": "Ir 4f7/2", "atom": "Ir3", "which_is": "surface Ir bonded to 9 Ir, and to N of the species", "atoms_like_it_with_itself": 1, "bond_lengths_ang": {"Ir": "2.69 to 2.78", "species N": [1.99]}, "height_over_the_clean_face's_outermost_heavy_atom_ang": -1.2, "binding_energy_eV": {"r²SCAN": 60.49, "RPBE": 60.5, "PBEsol": 60.51}, "shifts": [{"from": "the substrate's own line", "eV": {"r²SCAN": -0.32, "RPBE": -0.31, "PBEsol": -0.3}, "initial-state_part_in_r²SCAN_eV": -0.4, "final-state_part_in_r²SCAN_eV": 0.08}], "in_r²SCAN": {"bader_charge_without_and_with_the_hole_e": [0.16, 0.0], "correction_for_the_hole's_images_already_included_eV": 0.0}}], "agreement_of_the_functionals": {"shifts_whose_sign_they_agree_on": 3, "shifts_whose_sign_they_disagree_on": 0, "their_mean_span": "0.15 eV, or 20% of the shifts' mean size"}, "clean_face's_top_atoms'_binding_energies_in_r²SCAN_eV": ["Ir bonded to O and 9 Ir, 1.2 Å deep: 60.71", "Ir bonded to 9 Ir, 1.3 Å deep: 60.08", "Ir bonded to 12 Ir, 3.4 Å deep: 60.88"], "structure": {"about": "In Å, with z along the outward normal. The atoms with lines are numbered, and the rest of the species and the slab's nearest atoms follow.", "cell_ang": [[10.844, 0.0, 0.0], [-5.422, 9.391, 0.0], [0.0, 0.0, 19.0]], "atoms": ["N1 0.00 0.00 0.00", "Ir2 -1.45 0.71 -1.20", "Ir3 1.33 0.76 -1.27", "H -0.01 0.00 1.02", "Ir -0.10 -1.61 -1.20", "O -1.41 2.42 -0.05", "Ir -2.77 -1.60 -1.29", "Ir -4.10 0.76 -1.34", "Ir 4.02 0.69 -1.28", "Ir 2.61 3.13 -1.28", "Ir -1.38 -0.80 -3.48", "Ir 2.67 1.54 -3.51", "Ir 2.76 -1.58 -1.27", "Ir 1.33 -0.80 -3.53", "Ir -0.02 1.54 -3.53", "Ir 0.02 3.18 -1.28", "Ir -2.73 1.54 -3.51", "Ir -2.81 3.15 -1.29", "O 1.39 -2.43 -0.05", "O 4.04 2.33 -0.07"]}, "run_times": ["the ground state of a slab in VASP, in PBEsol and then RPBE and then r²SCAN (70 atoms): 3,077 s on 16 vCPUs (AMD EPYC).", "a core hole of a slab in VASP, in PBEsol and then RPBE and then r²SCAN, 3 runs (70 atoms): 1,765 to 3,262 s each on 16 vCPUs (AMD EPYC, Intel Xeon)."]}